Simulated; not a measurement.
{"formula": "ZnGeAs2", "space_group": "I-42d", "property": "band gap under pressure", "method": {"name": "r²SCAN, from cells of slightly less and more volume with the shape and atoms relaxed, at 0 K", "program": "dft", "known_error": "In our tests of r²SCAN on nine mostly stiff crystals without moments, the gap's dE/d ln V was on average 1.0 eV from the measured one and its dE/dP 7 meV per GPa, though a soft crystal's error per GPa can be many times that."}, "caution": "The crystal's structure or ground state is in some doubt; see the notes after the results.", "values": {"gap_slope_with_pressure_meV_per_GPa": 92.6, "gap_slope_with_log_volume_eV": -6.47, "least_direct_gap_slope_with_log_volume_eV": -6.47, "hydrostatic_bulk_modulus_GPa": 69.9}, "measured": ["Measured: pressure slope of the gap 97 meV/GPa (direct gap)."], "structure": {"cell": {"a": 5.672, "c": 11.203}, "sites": [["Zn", "4a", 0, 0, 0], ["Ge", "4b", 0, 0, 0.5], ["As", "8d", 0.2509, 0.25, 0.125]], "relaxed_in": "r²SCAN", "starting_structure": "a measured one from the Crystallography Open Database"}, "ground_state": {"method": "r²SCAN", "program": "dft", "energy_above_hull_meV_per_atom": 0, "band_gap_eV": 0.6, "magnetic_order": "none"}, "notes_on_the_results": {"notes": ["With 2% less and more volume (steps of 0.02 in ln V), and the shape and atoms relaxed, the pressure changes by +1.46 and −1.33 GPa, which is a bulk modulus of 69.9 GPa. Each 1% of volume changes a by 0.34% and c by 0.32%.", "The r²SCAN gap changes by +131 meV when squeezed and by −128 meV when stretched, so dE/d ln V is −6.47 eV and dE/dP is 92.6 meV per GPa.", "The gap stays direct, so the least direct gap has nearly the same slope.", "The remaining notes are on the crystal's structure and ground state.", "Only estimates put some other structures of this formula higher, so one may still be lower. They rest partly on a stored DFT result in the DFT code's r²SCAN+rVV10, shifted by a fit to the scale of the DFT code's r²SCAN, and partly on a structure that a learned potential relaxed, and DFT didn't.", "At its size, the gap in r²SCAN is typically 20 to 40% too narrow, by our tests, and can be under half the real one."]}, "run_times": {"this_property": ["r²SCAN relaxation in a fixed cell, 5 runs (8 atoms, 200 k-points): from 12 s (1 step) to 26 s (3 steps) on 4 vCPUs (AMD EPYC), summing to 90 s.", "r²SCAN single point with band energies, 3 runs (8 atoms, 147 k-points, bands at 37 k-points): 11 to 12 s each on 4 vCPUs (AMD EPYC), summing to 34 s.", "Together these used 8.3 vCPU-minutes."]}}